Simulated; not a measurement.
{"series": "Fluorite oxides with 1 Al on cation sites and 1 F on anion sites, in a cell of 32 formula units, stress-free", "what_changes": "the host", "about": "These values are gathered from the members' own records, and the series may have further members that aren't given here. A pair of members is compared in the methods that have both. The methods disagree on it if two put it in opposite orders, each by more than any stated margin, and it's otherwise too close to tell if one is within that margin. Signs are counted likewise. A percentage is null where the mean size is within the margin. Agreement between methods doesn't show that they're right.", "quantities": [{"quantity": "the monoclinic (P2₁/c) phase's energy over the polar phase's, in meV per formula unit", "methods_and_checks": ["DFT, from structures that the learned potential PET-MAD proposed. Each semilocal functional has its own relaxations, and any other method is a single point on those of r²SCAN+rVV10. The nearest checks against measurements follow, for r²SCAN+rVV10. The tetragonal phase's energy over the monoclinic's at 0 K, against the heats of that change in hot HfO2 and ZrO2: 28% too high on 2 values (mark 30%); the change is 98% off. This missed our marks. Whether the dopants with which one lab found a high remanent polarisation (Y, La, Sr, Ba, Nd, Sm and Er) favour polar over monoclinic HfO2, at 6.25%, more than those with a low one (Al, Ga, In, Mg, Co and Ni): 42 of 42 pairs go the right way. This met our marks. The order within either group wasn't tested. Which way HfO2's phases move with more Y, Sr, Ba, Mg or Ce, against experiment: 5 of 6 go the right way. This met our marks. The wrong one is Mg's."], "members": [{"member": "Hf0.5Zr0.5O2", "r²SCAN+rVV10": -36.7, "r²SCAN": -53.3, "PBEsol": -54.5, "LDA": -42.6, "HSE06": -64.6}, {"member": "HfO2", "r²SCAN+rVV10": -43.6, "r²SCAN": -60.7, "PBEsol": -60.0, "LDA": -49.5, "HSE06": -69.1}, {"member": "ZrO2", "r²SCAN+rVV10": -31.8, "r²SCAN": -47.8, "PBEsol": -50.5, "LDA": -38.0, "HSE06": -61.3}], "agreement": {"margin": 2.0, "all methods": {"on_each_member's_sign": {"agree": 3, "disagree": 0}, "on_each_pair's_order": {"agree": 3, "disagree": 0}}, "r²SCAN against r²SCAN+rVV10": {"on_each_member's_sign": {"agree": 3, "disagree": 0}, "on_each_pair's_order": {"agree": 3, "disagree": 0}, "mean_difference": -16.6, "mean_absolute_difference_as_percent_of_the_mean_size": 44.3, "mean_absolute_difference_in_changes_between_members_as_percent_of_their_mean_size": 9.3}, "PBEsol against r²SCAN+rVV10": {"on_each_member's_sign": {"agree": 3, "disagree": 0}, "on_each_pair's_order": {"agree": 3, "disagree": 0}, "mean_difference": -17.6, "mean_absolute_difference_as_percent_of_the_mean_size": 47.2, "mean_absolute_difference_in_changes_between_members_as_percent_of_their_mean_size": 19.5}, "LDA against r²SCAN+rVV10": {"on_each_member's_sign": {"agree": 3, "disagree": 0}, "on_each_pair's_order": {"agree": 3, "disagree": 0}, "mean_difference": -6.0, "mean_absolute_difference_as_percent_of_the_mean_size": 16.1, "mean_absolute_difference_in_changes_between_members_as_percent_of_their_mean_size": 2.5}, "HSE06 against r²SCAN+rVV10": {"on_each_member's_sign": {"agree": 3, "disagree": 0}, "on_each_pair's_order": {"agree": 3, "disagree": 0}, "mean_difference": -27.6, "mean_absolute_difference_as_percent_of_the_mean_size": 74.0, "mean_absolute_difference_in_changes_between_members_as_percent_of_their_mean_size": 33.9}}}, {"quantity": "the tetragonal (P4₂/nmc) phase's energy over the polar phase's, in meV per formula unit", "methods_and_checks": ["DFT, from structures that the learned potential PET-MAD proposed. Each semilocal functional has its own relaxations, and any other method is a single point on those of r²SCAN+rVV10. The nearest checks against measurements follow, for r²SCAN+rVV10. The tetragonal phase's energy over the monoclinic's at 0 K, against the heats of that change in hot HfO2 and ZrO2: 28% too high on 2 values (mark 30%); the change is 98% off. This missed our marks. Whether the dopants with which one lab found a high remanent polarisation (Y, La, Sr, Ba, Nd, Sm and Er) favour polar over monoclinic HfO2, at 6.25%, more than those with a low one (Al, Ga, In, Mg, Co and Ni): 42 of 42 pairs go the right way. This met our marks. The order within either group wasn't tested. Which way HfO2's phases move with more Y, Sr, Ba, Mg or Ce, against experiment: 5 of 6 go the right way. This met our marks. The wrong one is Mg's."], "members": [{"member": "Hf0.5Zr0.5O2", "note": "Its own record lists a doubt. Of the Hf and Zr that could have eight bonds in the tetragonal cell, fewer keep them in r²SCAN (55%) than in r²SCAN+rVV10 (100%). So that cell has distorted there, and part of the difference between the functionals is one of structure.", "r²SCAN+rVV10": 39.1, "PBEsol": 38.0, "LDA": 26.2, "HSE06": 40.1}, {"member": "HfO2", "note": "Its own record lists a doubt. The cell that is listed as tetragonal is so only on average. It has distorted with the cell's own period, and only 45% of the Hf and Zr that could have eight bonds keep them. An undistorted tetragonal phase would lie higher.", "r²SCAN+rVV10": 55.9, "r²SCAN": 52.8, "PBEsol": 49.7, "LDA": 49.1, "HSE06": 47.1}, {"member": "ZrO2", "r²SCAN+rVV10": 16.1, "r²SCAN": 20.0, "PBEsol": 17.0, "LDA": 0.5, "HSE06": 21.8}]}, {"quantity": "the polar phase's gap, in eV", "methods_and_checks": ["DFT, from structures that the learned potential PET-MAD proposed. Each semilocal functional has its own relaxations, and any other method is a single point on those of r²SCAN+rVV10. The gap counts a defect's level. The nearest checks against measurements follow. The HSE06 gap, against a film of Hf0.5Zr0.5O2: 6% too high on 1 value (mark 10%). This met our marks."], "members": [{"member": "Hf0.5Zr0.5O2", "r²SCAN+rVV10": 4.6, "r²SCAN": 4.6, "PBEsol": 4.06, "LDA": 4.07, "HSE06": 5.74}, {"member": "HfO2", "r²SCAN+rVV10": 4.96, "r²SCAN": 4.97, "PBEsol": 4.37, "LDA": 4.35, "HSE06": 6.13}, {"member": "ZrO2", "r²SCAN+rVV10": 4.44, "r²SCAN": 4.45, "PBEsol": 3.9, "LDA": 3.93, "HSE06": 5.56}], "agreement": {"margin": 0.03, "all methods": {"on_each_member's_sign": {"agree": 3, "disagree": 0}, "on_each_pair's_order": {"agree": 3, "disagree": 0}}, "r²SCAN against r²SCAN+rVV10": {"on_each_member's_sign": {"agree": 3, "disagree": 0}, "on_each_pair's_order": {"agree": 3, "disagree": 0}, "mean_difference": 0.00667, "mean_absolute_difference_as_percent_of_the_mean_size": 0.1, "mean_absolute_difference_in_changes_between_members_as_percent_of_their_mean_size": 1.9}, "PBEsol against r²SCAN+rVV10": {"on_each_member's_sign": {"agree": 3, "disagree": 0}, "on_each_pair's_order": {"agree": 3, "disagree": 0}, "mean_difference": -0.557, "mean_absolute_difference_as_percent_of_the_mean_size": 11.9, "mean_absolute_difference_in_changes_between_members_as_percent_of_their_mean_size": 9.6}, "LDA against r²SCAN+rVV10": {"on_each_member's_sign": {"agree": 3, "disagree": 0}, "on_each_pair's_order": {"agree": 3, "disagree": 0}, "mean_difference": -0.55, "mean_absolute_difference_as_percent_of_the_mean_size": 11.8, "mean_absolute_difference_in_changes_between_members_as_percent_of_their_mean_size": 19.2}, "HSE06 against r²SCAN+rVV10": {"on_each_member's_sign": {"agree": 3, "disagree": 0}, "on_each_pair's_order": {"agree": 3, "disagree": 0}, "mean_difference": 1.14, "mean_absolute_difference_as_percent_of_the_mean_size": 24.5, "mean_absolute_difference_in_changes_between_members_as_percent_of_their_mean_size": 9.6}}}, {"quantity": "the barrier to uniform reversal by the tetragonal structure, in meV per formula unit", "methods_and_checks": ["DFT, from structures that the learned potential PET-MAD proposed. Each semilocal functional has its own relaxations, and any other method is a single point on those of r²SCAN+rVV10. A barrier is its top over the starting state, so it leaves out the larger climb from any lower structure on the way. Barriers have no measured values. The nearest checks against measurements follow, for r²SCAN+rVV10. The steepest slope of a uniform reversal's energy against its polarisation, on the route where it's least, against the coercive fields along c of (111) HfO2 films with Ce, Y or Zr: 7.7 times as large on 5 values (mark 50%). This missed our marks. Films switch by nuclei and moving walls."], "members": [{"member": "Hf0.5Zr0.5O2", "note": "Its own record lists a doubt. In r²SCAN the band by the tetragonal structure settled on another way than in r²SCAN+rVV10, so its top (54.7 meV per formula unit) isn't counted as this route's barrier.", "r²SCAN+rVV10": 52.3, "PBEsol": 50.8, "LDA": 49.3, "HSE06": 49.3}, {"member": "HfO2", "r²SCAN+rVV10": 75.6, "r²SCAN": 72.3, "PBEsol": 71.9, "LDA": 74.0, "HSE06": 68.3}, {"member": "ZrO2", "r²SCAN+rVV10": 37.8, "r²SCAN": 36.4, "PBEsol": 37.5, "LDA": 35.9, "HSE06": 36.1}], "agreement": {"margin": 2.0, "all methods": {"on_each_member's_sign": {"agree": 3, "disagree": 0}, "on_each_pair's_order": {"agree": 3, "disagree": 0}}, "PBEsol against r²SCAN+rVV10": {"on_each_member's_sign": {"agree": 3, "disagree": 0}, "on_each_pair's_order": {"agree": 3, "disagree": 0}, "mean_difference": -1.83, "mean_absolute_difference_as_percent_of_the_mean_size": 3.3, "mean_absolute_difference_in_changes_between_members_as_percent_of_their_mean_size": 9.0}, "LDA against r²SCAN+rVV10": {"on_each_member's_sign": {"agree": 3, "disagree": 0}, "on_each_pair's_order": {"agree": 3, "disagree": 0}, "mean_difference": -2.17, "mean_absolute_difference_as_percent_of_the_mean_size": 3.9, "mean_absolute_difference_in_changes_between_members_as_percent_of_their_mean_size": 3.7}, "HSE06 against r²SCAN+rVV10": {"on_each_member's_sign": {"agree": 3, "disagree": 0}, "on_each_pair's_order": {"agree": 3, "disagree": 0}, "mean_difference": -4.0, "mean_absolute_difference_as_percent_of_the_mean_size": 7.2, "mean_absolute_difference_in_changes_between_members_as_percent_of_their_mean_size": 14.8}, "r²SCAN against r²SCAN+rVV10": {"on_each_member's_sign": {"agree": 2, "disagree": 0}, "on_each_pair's_order": {"agree": 1, "disagree": 0}, "mean_difference": -2.35, "mean_absolute_difference_as_percent_of_the_mean_size": 4.1, "mean_absolute_difference_in_changes_between_members_as_percent_of_their_mean_size": 5.0}}}, {"quantity": "the barrier to uniform reversal across the cation planes, in meV per formula unit", "methods_and_checks": ["DFT, from structures that the learned potential PET-MAD proposed. Each semilocal functional has its own relaxations, and any other method is a single point on those of r²SCAN+rVV10. A barrier is its top over the starting state, so it leaves out the larger climb from any lower structure on the way. Barriers have no measured values. The nearest checks against measurements follow, for r²SCAN+rVV10. The steepest slope of a uniform reversal's energy against its polarisation, on the route where it's least, against the coercive fields along c of (111) HfO2 films with Ce, Y or Zr: 7.7 times as large on 5 values (mark 50%). This missed our marks. Films switch by nuclei and moving walls."], "members": [{"member": "Hf0.5Zr0.5O2", "r²SCAN+rVV10": 141.2, "r²SCAN": 155.3, "PBEsol": 144.1, "LDA": 139.2, "HSE06": 174.0}, {"member": "HfO2", "r²SCAN+rVV10": 159.1, "r²SCAN": 173.8, "PBEsol": 160.9, "LDA": 155.9, "HSE06": 190.8}, {"member": "ZrO2", "r²SCAN+rVV10": 124.8, "r²SCAN": 138.8, "PBEsol": 128.9, "LDA": 123.7, "HSE06": 159.1}], "agreement": {"margin": 2.0, "all methods": {"on_each_member's_sign": {"agree": 3, "disagree": 0}, "on_each_pair's_order": {"agree": 3, "disagree": 0}}, "r²SCAN against r²SCAN+rVV10": {"on_each_member's_sign": {"agree": 3, "disagree": 0}, "on_each_pair's_order": {"agree": 3, "disagree": 0}, "mean_difference": 14.3, "mean_absolute_difference_as_percent_of_the_mean_size": 10.1, "mean_absolute_difference_in_changes_between_members_as_percent_of_their_mean_size": 2.0}, "PBEsol against r²SCAN+rVV10": {"on_each_member's_sign": {"agree": 3, "disagree": 0}, "on_each_pair's_order": {"agree": 3, "disagree": 0}, "mean_difference": 2.93, "mean_absolute_difference_as_percent_of_the_mean_size": 2.1, "mean_absolute_difference_in_changes_between_members_as_percent_of_their_mean_size": 6.7}, "LDA against r²SCAN+rVV10": {"on_each_member's_sign": {"agree": 3, "disagree": 0}, "on_each_pair's_order": {"agree": 3, "disagree": 0}, "mean_difference": -2.1, "mean_absolute_difference_as_percent_of_the_mean_size": 1.5, "mean_absolute_difference_in_changes_between_members_as_percent_of_their_mean_size": 6.1}, "HSE06 against r²SCAN+rVV10": {"on_each_member's_sign": {"agree": 3, "disagree": 0}, "on_each_pair's_order": {"agree": 3, "disagree": 0}, "mean_difference": 32.9, "mean_absolute_difference_as_percent_of_the_mean_size": 23.2, "mean_absolute_difference_in_changes_between_members_as_percent_of_their_mean_size": 7.6}}}, {"quantity": "the barrier on the lowest free path found, in meV per formula unit", "methods_and_checks": ["DFT, from structures that the learned potential PET-MAD proposed. Each semilocal functional has its own relaxations, and any other method is a single point on those of r²SCAN+rVV10. A barrier is its top over the starting state, so it leaves out the larger climb from any lower structure on the way. On a free path the rows of atoms needn't reverse in step, so its barrier depends on the cell's size. The main method is r²SCAN+rVV10. The other methods have only the saddle that is highest in the main one. Barriers have no measured values. The nearest checks against measurements follow, for r²SCAN+rVV10. The steepest slope of a uniform reversal's energy against its polarisation, on the route where it's least, against the coercive fields along c of (111) HfO2 films with Ce, Y or Zr: 7.7 times as large on 5 values (mark 50%). This missed our marks. Films switch by nuclei and moving walls."], "members": [{"member": "Hf0.5Zr0.5O2", "r²SCAN+rVV10": 46.4, "r²SCAN": 45.4, "PBEsol": 45.4, "LDA": 42.0, "HSE06": 44.5}, {"member": "HfO2", "r²SCAN+rVV10": 64.1, "PBEsol": 62.2, "LDA": 61.0}, {"member": "ZrO2", "r²SCAN+rVV10": 31.5, "r²SCAN": 30.8, "PBEsol": 31.8, "LDA": 28.2, "HSE06": 31.1}]}, {"quantity": "the polarisation that reverses by the tetragonal structure, in μC/cm²", "methods_and_checks": ["DFT, from structures that the learned potential PET-MAD proposed. Each semilocal functional has its own relaxations, and any other method is a single point on those of r²SCAN+rVV10. The nearest checks against measurements follow, for r²SCAN+rVV10. The polarisation by the tetragonal route, against spontaneous ones inferred from Y-doped HfO2 films: 12% off on 3 values (mark 20%). This met our marks. That polarisation, against √3 times the remanent one of (111) HfO2 films with Ce, Y or Zr: 2.1 times as large on 5 values (mark 20%); the changes are 46% off; 2 of 2 go the right way. This missed our marks. A remanent value counts only the part of a film that is polar and switches."], "members": [{"member": "Hf0.5Zr0.5O2", "r²SCAN+rVV10": 49.9, "r²SCAN": 47.8, "PBEsol": 50.8, "LDA": 53.4}, {"member": "HfO2", "r²SCAN+rVV10": 50.7, "r²SCAN": 48.3, "PBEsol": 51.3, "LDA": 54.7}, {"member": "ZrO2", "r²SCAN+rVV10": 49.2, "r²SCAN": 46.9, "PBEsol": 50.3, "LDA": 52.7}], "agreement": {"margin": 0.3, "all methods": {"on_each_member's_sign": {"agree": 3, "disagree": 0}, "on_each_pair's_order": {"agree": 3, "disagree": 0}}, "r²SCAN against r²SCAN+rVV10": {"on_each_member's_sign": {"agree": 3, "disagree": 0}, "on_each_pair's_order": {"agree": 3, "disagree": 0}, "mean_difference": -2.27, "mean_absolute_difference_as_percent_of_the_mean_size": 4.5, "mean_absolute_difference_in_changes_between_members_as_percent_of_their_mean_size": 20.0}, "PBEsol against r²SCAN+rVV10": {"on_each_member's_sign": {"agree": 3, "disagree": 0}, "on_each_pair's_order": {"agree": 3, "disagree": 0}, "mean_difference": 0.867, "mean_absolute_difference_as_percent_of_the_mean_size": 1.7, "mean_absolute_difference_in_changes_between_members_as_percent_of_their_mean_size": 33.3}, "LDA against r²SCAN+rVV10": {"on_each_member's_sign": {"agree": 3, "disagree": 0}, "on_each_pair's_order": {"agree": 3, "disagree": 0}, "mean_difference": 3.67, "mean_absolute_difference_as_percent_of_the_mean_size": 7.3, "mean_absolute_difference_in_changes_between_members_as_percent_of_their_mean_size": 33.3}}}, {"quantity": "the polarisation that reverses across the cation planes, in μC/cm²", "methods_and_checks": ["DFT, from structures that the learned potential PET-MAD proposed. Each semilocal functional has its own relaxations, and any other method is a single point on those of r²SCAN+rVV10. The nearest checks against measurements follow, for r²SCAN+rVV10. The polarisation by the tetragonal route, against spontaneous ones inferred from Y-doped HfO2 films: 12% off on 3 values (mark 20%). This met our marks. That polarisation, against √3 times the remanent one of (111) HfO2 films with Ce, Y or Zr: 2.1 times as large on 5 values (mark 20%); the changes are 46% off; 2 of 2 go the right way. This missed our marks. A remanent value counts only the part of a film that is polar and switches."], "members": [{"member": "Hf0.5Zr0.5O2", "r²SCAN+rVV10": 69.4, "r²SCAN": 70.8, "PBEsol": 69.0, "LDA": 68.5}, {"member": "HfO2", "r²SCAN+rVV10": 69.8, "r²SCAN": 71.3, "PBEsol": 69.5, "LDA": 68.9}, {"member": "ZrO2", "r²SCAN+rVV10": 68.9, "r²SCAN": 70.4, "PBEsol": 68.5, "LDA": 68.1}], "agreement": {"margin": 0.3, "all methods": {"on_each_member's_sign": {"agree": 3, "disagree": 0}, "on_each_pair's_order": {"agree": 3, "disagree": 0}}, "r²SCAN against r²SCAN+rVV10": {"on_each_member's_sign": {"agree": 3, "disagree": 0}, "on_each_pair's_order": {"agree": 3, "disagree": 0}, "mean_difference": 1.47, "mean_absolute_difference_as_percent_of_the_mean_size": 2.1, "mean_absolute_difference_in_changes_between_members_as_percent_of_their_mean_size": 11.1}, "PBEsol against r²SCAN+rVV10": {"on_each_member's_sign": {"agree": 3, "disagree": 0}, "on_each_pair's_order": {"agree": 3, "disagree": 0}, "mean_difference": -0.367, "mean_absolute_difference_as_percent_of_the_mean_size": 0.5, "mean_absolute_difference_in_changes_between_members_as_percent_of_their_mean_size": 11.1}, "LDA against r²SCAN+rVV10": {"on_each_member's_sign": {"agree": 3, "disagree": 0}, "on_each_pair's_order": {"agree": 3, "disagree": 0}, "mean_difference": -0.867, "mean_absolute_difference_as_percent_of_the_mean_size": 1.2, "mean_absolute_difference_in_changes_between_members_as_percent_of_their_mean_size": 11.1}}}]}